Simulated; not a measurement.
{"formula": "SrZrO3", "space_group": "Pnma", "property": "the gap and the moments in a hybrid functional", "method": {"name": "a hybrid functional, starting from the crystal as relaxed in r²SCAN", "program": "dft", "settings": {"hybrid": "PBE0"}, "run_in": "PBE0", "as_run": ["The DFT code calculated the crystal as relaxed in r²SCAN, with no atom moved, in PBE0, which has 25% exact exchange at every range, with the rest of exchange and correlation from PBE."], "in_general": "Bands and any moments are made self-consistent in the hybrid from the ground state's magnetic order, with atoms held and without spin–orbit coupling. The less a crystal screens, the more exact exchange it needs. In our tests against 125 nonmagnetic solids' measured gaps, HSE06 was mostly nearer where PBE0 gave under 5 eV, which averaged 0.5 too wide. PBE0 was nearer above. Beyond 6.5 eV both fell short. The DFT code gives the levels and the moments, and our own scripts find the band edges among them."}, "notes": ["The DFT code calculated the crystal as relaxed in r²SCAN, with no atom moved, in PBE0, which has 25% exact exchange at every range, with the rest of exchange and correlation from PBE."], "structure": {"cell": {"a": 5.839, "b": 8.209, "c": 5.794}, "sites": [["Sr", "4c", 0.0303, 0.25, 0.4933], ["Zr", "4a", 0, 0, 0], ["O", "4c", 0.4814, 0.25, 0.5744], ["O", "8d", 0.2147, 0.5393, 0.7145]], "relaxed_in": "r²SCAN", "starting_structure": "a measured one from the Crystallography Open Database"}, "values": {"band_gap_by_PBE0_in_eV": 6.08}, "notes_on_the_results": {"notes": ["Band gap (PBE0): 6.08 eV, indirect, from the zone-boundary point k = (0.5, 0, 0.5) to Γ. The least direct gap is 6.11 eV, at Γ. r²SCAN's own gap is 4.29 eV, from a point near k = (0, 0.08, 0.12) to Γ, and its least direct gap is 4.31 eV. Here k is in the reciprocal axes of the conventional cell."]}, "run_times": {"this_calculation": ["PBE0 single point with band energies (20 atoms, 24 k-points, bands at 7 k-points): 29 s on 16 vCPUs (AMD EPYC)."]}}